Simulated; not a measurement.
{"formula": "LiYbAs", "space_group": "Pnma", "property": "optical response and colour of a metal", "method": {"name": "r²SCAN", "program": "dft", "known_error": "In our tests on 21 metals, its reflectance near 633 nm missed the measured one by 4 percentage points in the median, but by 19 to 28 in copper, TiN and AuAl₂, and in an earlier test by 38 in VN."}, "notes": ["The spectrum is that of independent particles, without local fields or spin–orbit coupling. The free electrons' damping isn't calculated, but taken as 0.1 eV. The transitions between bands are smeared by 0.1 eV, and their lifetimes, which would smooth peaks and dips, are left out.", "A reflectance is a flat surface's at normal incidence, and the colour is that of its mirror reflection in daylight. They and ε are means over polarisations. The film is free-standing and has that mean ε, and the sunlight is AM1.5G. The sphere is far smaller than the wavelength, and a value for a range is a mean over photon energy.", "Correlation, which makes the electrons of a narrow f band heavier, is left out, so the real plasma energies are probably lower. r²SCAN misplaces the f levels of Yb, so the transitions from or to them are unreliable.", "The remaining notes are on the crystal's structure and ground state.", "A real form can lie above another if it is made at high pressure or temperature. DFT can also misrank two forms, as r²SCAN puts rutile above anatase, and hcp Co above bcc.", "r²SCAN binds trivalent Yb too weakly, by about 0.6 eV for each Yb atom beyond its usual error, and divalent YbCl₂ by 0.4, in our tests against measurement."], "caution": "Some of these results are doubtful; see the notes after them.", "structure": {"cell": {"a": 7.106, "b": 4.242, "c": 7.906}, "sites": [["Li", "4c", 0.1469, 0.25, 0.0662], ["Yb", "4c", 0.0192, 0.25, 0.6943], ["As", "4c", 0.2651, 0.25, 0.3937]], "relaxed_in": "r²SCAN", "starting_structure": "a calculated one from the Materials Project"}, "values": {"unscreened_plasma_energy_of_free_electrons_eV": null, "polarisation_of_plasmon_and_onset": "none, as they are those of the mean ε", "lowest_plasmon_eV": null, "interband_onset_eV": null, "reflectance_percent": {"450 nm": 34, "550 nm": 27, "633 nm": 26, "650 nm": 26}, "permittivity_at_633_nm": {"ε1": 8.3, "ε2": 3.3}, "interband_ε2": {"0.5 eV": 13, "0.75 eV": 12, "1 eV": 8.1, "1.25 eV": 7.0, "1.5 eV": 3.5, "2 eV": 3.3, "3 eV": 6.7, "5 eV": 11}, "colour_CIELAB": {"L*": 59, "a*": 1, "b*": -9, "C*": 9}, "sunlight_absorbed_by_an_opaque_piece_percent": 70, "daylight_through_a_10_nm_film_percent": 63, "width_of_hyperbolic_range_eV": 0.0, "absorption_of_a_small_sphere_in_water_um2_per_um3": {"400 to 700 nm": 5.3, "700 to 1350 nm": 5.7}, "mean_interband_ε2_from_800_to_2500_nm": 8.6}, "ground_state": {"method": "r²SCAN", "program": "dft", "energy_above_hull_meV_per_atom": 9, "magnetic_order": "none"}, "notes_on_the_results": {"notes": ["In this method it is a semimetal, whose few free carriers depend on how the Fermi level is smeared. Their plasma energy comes out about 0.8 eV (0.5 along a, 1.1 along b and 0.6 along c), which is too rough to count as a value, and the plasmon gets none either.", "Up to 8 eV, the mean ε₂ of the transitions between bands has a local peak of 15 at 3.7 eV. It is already over 1 at 0.3 eV, the lowest energy that is looked at, so no onset is given.", "At 633 nm, depending on the polarisation, it reflects 27% along a, 25% along b and 26% along c, a contrast of 2 points.", "Between 0.5 and 5 eV, a small sphere of it in water absorbs with its most prominent peak at 1.34 eV, where its cross-section for each volume is 7.6 μm² per μm³ and ε is 5.2 + 6.7i for the polarisation that absorbs most. By 5 eV that cross-section has risen further, to 43. The sphere's plasmon needs ε₁ near −3.5 and a small ε₂.", "From 4.70 eV to 5.45 eV, ε₁ is negative for one polarisation and positive for another. But to count as hyperbolic it has to be larger in size than ε₂ in both, and no such range is 0.05 eV wide. Within that stretch it comes nearest at 4.99 eV, where ε is 1.5 + 12i along a, 2.1 + 10i along b and −2.1 + 10i along c.", "The remaining notes are on the crystal's structure and ground state.", "The crystal lies 9 meV per atom above another structure of this formula, one from our own calculations in space group P-62m.", "r²SCAN puts ytterbium's filled 4f states too high, which often closes a gap. In that functional the crystal's electrons nearly fill whole bands, so the real one may well be a semiconductor.", "Spin–orbit coupling takes the ground state's density of states at the Fermi level from 0.19 to 3.85 per eV per atom. So large a change may come from a sharp peak, and is then unreliable."]}, "run_times": {"this_property": ["r²SCAN single point with independent-particle optics (12 atoms, 240 k-points, 89 empty bands): 72 min on 4 vCPUs (AMD EPYC)."]}}